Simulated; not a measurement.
{"formula": "NiRhP", "space_group": "P-62m", "property": "Bader charges", "method": {"name": "r²SCAN, with Bader's analysis of the density", "program": "our DFT code", "known_error": "In our tests on over 100 crystals, our DFT code's and VASP's mean charges of an element differed by 0.01 e in the median, and by about 0.3 e at most, in perchlorates, where our DFT code's match a calculation with all the electrons."}, "notes": ["A Bader charge is not an oxidation state: in a salt it's usually smaller, and in an alloy it also counts how the atoms share the space.", "Our own script averages the atoms' charges, and gives any maximum of the density on a bond between two like atoms of a non-metal or metalloid to those atoms.", "Electrons between the atoms, as in an electride, count as an atom's unless the density has a maximum there.", "The remaining notes are on the crystal's structure and ground state.", "A real form can lie above another if it is made at high pressure or temperature. DFT can also misrank two forms, as r²SCAN puts rutile above anatase, and hcp Co above bcc."], "caution": "The crystal's structure or ground state is in some doubt; see the notes after the results.", "structure": {"cell": {"a": 5.925, "c": 3.502}, "sites": [["Ni", "3f", 0.2589, 0, 0], ["Rh", "3g", 0.6101, 0, 0.5], ["P", "1b", 0, 0, 0.5], ["P", "2c", "1/3", "2/3", 0]], "relaxed_in": "r²SCAN", "starting_structure": "a calculated one from the Materials Project"}, "values": {"mean_charges_e": {"Ni": 0.21, "Rh": 0.02, "P": -0.23}, "mean_basin_volumes_Å3": {"Ni": 9.5, "Rh": 13.8, "P": 12.1}}, "ground_state": {"method": "r²SCAN", "program": "our DFT code", "energy_above_hull_meV_per_atom": 71, "magnetic_order": "none"}, "notes_on_the_results": {"notes": ["The remaining notes are on the crystal's structure and ground state.", "The crystal lies 71 meV per atom above another structure of this formula, one from the Materials Project in space group P4/nmm."]}, "run_times": {"this_property": ["Our DFT code, r²SCAN single point with Bader charges (9 atoms, 1,134 k-points): 34 s on 4 vCPUs (AMD EPYC)."]}}